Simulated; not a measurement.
{"formula": "La2Fe2Ge2N", "space_group": "C2/m", "property": "plasma frequency and Fermi velocity", "method": {"name": "r²SCAN", "program": "The DFT code and BoltzTraP2 26.3.1", "known_error": "In our tests on 28 metals, its plasma frequencies missed the measured ones by 13% in the median and were mostly too high, most of all in the magnets Fe and FeSn, at 1.7 and 2.6 times the measured."}, "notes": ["BoltzTraP2 interpolated the bands from 3026 irreducible k-points. The sums over the Fermi surface are at 300 K, without spin–orbit coupling, averaged over magnetic domains. The plasma frequency is Drude's, unscreened. All electrons are taken to have one mean free path λ, which isn't calculated. Correlations that make electrons heavier are left out.", "These are the figures of the magnetic order that is given, and can change much with that order.", "The remaining notes are on the crystal's structure and ground state.", "r²SCAN can give a metal moments that are too large, or that the real one lacks, and can choose the wrong order."], "caution": "The crystal's structure or ground state is in some doubt; see the notes after the results.", "values": {"plasma_frequency_eV": 1.73, "rms_fermi_velocity_1e5_m_per_s": 2.43, "resistivity_times_mean_free_path_1e-16_ohm_m2": 43.3, "lowest_plasma_frequency_eV": 1.46, "highest_plasma_frequency_eV": 1.87, "resistivity_times_mean_free_path_along_best_axis_1e-16_ohm_m2": 38.3, "resistivity_times_mean_free_path_along_worst_axis_1e-16_ohm_m2": 54.3}, "structure": {"cell": {"a": 11.292, "b": 4.03, "c": 7.212, "beta": 125.92}, "sites": [["La", "4i", 0.4468, 0, 0.7105], ["Fe", "4i", 0.1871, 0, 0.0728], ["Ge", "4i", 0.1759, 0, 0.7189], ["N", "2a", 0, 0, 0]], "relaxed_in": "r²SCAN", "starting_structure": "a calculated one, made by putting other elements into a structure from the Materials Project or the Crystallography Open Database and relaxing it with the learned potential PET-OMat"}, "ground_state": {"method": "r²SCAN", "program": "dft", "energy_above_hull_meV_per_atom": 4, "magnetic_order": "antiferromagnetic"}, "notes_on_the_results": {"notes": ["The plasma frequency is 1.87 eV along b, 1.82 normal to the bc plane and 1.46 along c, with a root mean square of 1.73. On their own k-mesh, these sums have 0.37 states per eV and atom at the Fermi level.", "The resistivity times λ is 38.3 × 10⁻¹⁶ Ω m² along b, 40.4 at 4° from the normal to the bc plane and 54.3 at 4° from c, with a harmonic mean of 43.3.", "The remaining notes are on the crystal's structure and ground state.", "In its magnetic order, a distortion shifts atoms by up to 0.03 Å, which is averaged out in the structure that is given."]}, "run_times": {"this_property": ["r²SCAN single point with band energies, 12 runs (14 atoms, 432 k-points, spin-polarised): from 78 s (bands at 162 k-points) to 2.0 min (bands at 605 k-points) on 16 vCPUs (AMD EPYC), summing to 20 min.", "BoltzTraP2, band interpolation and Boltzmann transport, 4 runs (14 atoms, 10 bands): from 3 s (162 irreducible k-points) to 41 s (3,026 irreducible k-points) on 4 vCPUs (Intel Xeon), summing to 55 s.", "Together these used 5.5 vCPU-hours."]}}